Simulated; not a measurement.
{"formula": "Y8GeSe4S3", "space_group": "R-3m", "property": "band gap", "method": {"name": "HSE06, without phonons or spin–orbit coupling", "program": "dft", "known_error": "In our tests HSE06 closed several narrow gaps, of up to 0.3 eV, and an optical one of 0.75 eV. A zero can also be false where the real crystal has a lower symmetry."}, "notes": ["The calculation keeps the crystal's symmetry, so it could miss a gap that needs orbitals or charges to order, or atoms to pair."], "structure": {"cell": {"a": 8.014, "c": 19.957}, "sites": [["Y", "6c", 0, 0, 0.2578], ["Y", "18h", 0.1662, 0.8338, 0.5897], ["Ge", "3a", 0, 0, 0], ["Se", "3b", 0, 0, 0.5], ["Se", "9d", 0.5, 0, 0.5], ["S", "9e", 0.5, 0, 0]], "relaxed_in": "r²SCAN", "starting_structure": "a calculated one from the Alexandria database"}, "values": {"band_gap_eV": 0.0}, "ground_state": {"method": "r²SCAN", "program": "dft", "energy_above_hull_meV_per_atom": 4, "band_gap_eV": 0.0, "magnetic_order": "none"}, "run_times": {"this_property": ["HSE06 single point with band energies (16 atoms, 50 k-points, bands at 8 k-points): 55 s on 16 vCPUs (AMD EPYC)."]}}